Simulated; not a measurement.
{"formula": "ErPtSb", "space_group": "F-43m", "property": "infrared spectrum", "method": {"name": "r²SCAN, from the harmonic vibrations at Γ and the Born charges", "program": "our DFT code", "known_error": "In our tests of r²SCAN on 200 measured infrared and Raman lines of 41 crystals, half of the frequencies were within 1.6% and nine in ten within 7%, soft ones worst, but no intensity was compared with a measurement; none of those tests used our PAW files with 4f in the core."}, "notes": ["By symmetry, the optical modes are 2T2, seen in both Raman and infrared spectra.", "Only a few kinds of bond are examined in naming a mode's motion, so it may also stretch others.", "The lines are at their harmonic, transverse frequencies. Stability away from Γ wasn't calculated. Intensities are areas, averaged over directions and for a mole of the formula as it's written. A relative one has the largest as 100. Only the main shares of the kinetic energy are given.", "The remaining notes are on the crystal's structure and ground state.", "Er is calculated as trivalent, with its 4f electrons held in the core, so their moment and levels are left out. Its PAW file is pslibrary's, regenerated with an added f projector that was set by agreement with VASP.", "The ground state's band edges weren't searched for again with spin–orbit coupling, so its gap with that may be too wide. The ground state's two gaps alone don't show whether spin–orbit coupling has inverted the bands.", "With spin–orbit coupling a gap in r²SCAN is usually too narrow, unless the bands are inverted, so it needn't be nearer the real one than the gap without.", "The ground state's values with spin–orbit coupling are our DFT code's without it, plus the changes that VASP finds in r²SCAN, since our DFT code can't add it with our PAW files that hold 4f electrons in the core."], "caution": "Some of these results are doubtful; see the notes after them.", "values": {"infrared_active_lines": 2, "strongest_line_cm-1": 130, "its_intensity_km_per_mol": 78.1, "total_intensity_km_per_mol": 112, "highest_polar_longitudinal_frequency_cm-1": 152, "lines": [{"frequency_cm-1": 130, "symmetry": "T2", "relative_intensity": 100, "raman_active": true, "kinetic_energy": "Pt 58%, Sb 30%", "motion": "stretches Pt–Sb"}, {"frequency_cm-1": 150, "symmetry": "T2", "relative_intensity": 44, "raman_active": true, "kinetic_energy": "Er 53%, Sb 45%"}]}, "structure": {"cell": {"a": 6.53}, "sites": [["Er", "4a", 0, 0, 0], ["Pt", "4c", 0.25, 0.25, 0.25], ["Sb", "4b", 0.5, 0.5, 0.5]], "relaxed_in": "r²SCAN", "starting_structure": "a calculated one from the Materials Project"}, "ground_state": {"method": "r²SCAN", "program": "our DFT code", "energy_above_hull_meV_per_atom": 0, "magnetic_order_without_4f_moments": "none"}, "notes_on_the_results": {"notes": ["The Born charges, as means over directions and each element's atoms, are 1.77 for Er, −1.95 for Pt and 0.18 for Sb. A flat surface's strongest phonon polariton, at which the permittivity is −1, lies at 133 cm⁻¹.", "Spin–orbit coupling more than halves the gap in r²SCAN, so these values, which leave it out, may be far off.", "The remaining notes are on the crystal's structure and ground state.", "Without spin–orbit coupling, a narrow gap in r²SCAN of a compound of Sb, Te, Hg or Tl can be too wide as well as too narrow."]}, "run_times": {"this_property": ["Our DFT code, r²SCAN DFPT Γ-point phonons, permittivity and Born charges with their ground state (3 atoms, 8×8×8 k-mesh, 10×10×10 non-uniform k-mesh for the field's response in a reduced basis): 2.1 min on 4 vCPUs (AMD EPYC)."]}}